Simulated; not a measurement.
{"formula": "C9H12F9OP", "space_group": "R3c", "property": "band gap", "method": {"name": "HSE06, without phonons or spin–orbit coupling, but for the values that name the coupling", "program": "dft", "known_error": "In our tests on crystals of molecules or rare-gas atoms, HSE06's gap was 2 to 4.6 eV narrower than our G₀W₀'s and 3.8 narrower than one measured band gap, though 0.3 above one edge of absorption."}, "notes": ["Coordinates of k are in the reciprocal axes of the conventional cell."], "caution": "The crystal's structure or ground state is in some doubt; see the notes after the results.", "values": {"band_gap_eV": 7.46, "gap_type": "direct", "valence_top_at": "Γ", "conduction_bottom_at": "Γ", "least_direct_gap_eV": 7.46, "band_gap_with_spin_orbit_eV": 7.46}, "structure": {"cell": {"a": 14.804, "c": 9.759}, "sites": [["C", "18b", 0.0058, 0.115, 0], ["C", "18b", 0.0244, 0.447, 0.6531], ["C", "18b", 0.0844, 0.2138, 0.9253], ["H", "18b", 0.024, 0.1162, 0.1087], ["H", "18b", 0.0624, 0.2257, 0.4305], ["H", "18b", 0.0642, 0.2113, 0.8172], ["H", "18b", 0.1777, 0.0721, 0.993], ["P", "6a", 0, 0, 0.4269], ["O", "6a", 0, 0, 0.2737], ["F", "18b", 0.0125, 0.4622, 0.7871], ["F", "18b", 0.0263, 0.3569, 0.6462], ["F", "18b", 0.1606, 0.3971, 0.9227]], "relaxed_in": "r²SCAN+rVV10", "starting_structure": "a measured one from the Crystallography Open Database"}, "ground_state": {"method": "r²SCAN+rVV10", "program": "dft", "energy_above_hull_meV_per_atom": 212, "band_gap_eV": 6.35, "magnetic_order": "none"}, "notes_on_the_results": {"notes": ["The valence bands are as high at the zone-boundary point k = (0.5, 0.5, 0), to within 0.01 eV.", "Spin–orbit coupling doesn't change the gap in r²SCAN on this structure, and so is taken not to change HSE06's.", "The remaining notes are on the crystal's structure and ground state.", "The crystal's relaxation moved far from the starting structure.", "Its volume ends 10% smaller than in the measured structure from which it began. The calculation leaves out thermal and zero-point expansion."]}, "run_times": {"this_property": ["HSE06 single point (64 atoms, 2×2×2 k-mesh): 37 s on 16 vCPUs (Intel Xeon).", "r²SCAN single point, 2 runs (64 atoms): 16 s (3×3×3 k-mesh) and 34 s (4×4×4 k-mesh) on 16 vCPUs (Intel Xeon).", "r²SCAN single point with band energies, 2 runs (64 atoms, 3×3×3 k-mesh): 18 s (bands at 22 k-points) and 52 s (bands at 37 k-points) on 16 vCPUs.", "r²SCAN+SOC single point with band energies (64 atoms, 3×3×3 k-mesh, with a search for the band edges over many further k-points): 2.1 min on 16 vCPUs (Intel Xeon).", "Together these used 75 vCPU-minutes.", "Of these, the runs added for a study of the band edges with spin–orbit coupling (methods run: r²SCAN, r²SCAN+SOC) used 65 vCPU-minutes.", "A calculation may also rest on runs that weren't added for it."]}}